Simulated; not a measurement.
{"formula": "P2O5", "space_group": "Fdd2", "property": "refractive index and optical absorption", "method": {"name": "r²SCAN by independent particles, moved to HSE06's gap, without excitons, local fields, phonons or spin–orbit coupling", "program": "dft", "known_error": "In our tests on 54 crystals with direct gaps over 1.2 eV, it missed the refractive index measured below the gap by 3% on average, while Abbe numbers were about a quarter too high, and absorption near the edge was often only half the measured."}, "notes": ["The onsets share the error of HSE06's gap. In our tests on 19 crystals other than halides to which it gave over 6 eV, HSE06 missed the measured gap, mostly an edge of absorption, by 0.65 eV on average, and was usually too narrow.", "The remaining notes are on the crystal's structure and ground state.", "A real form can lie above another if it is made at high pressure or temperature. DFT can also misrank two forms, as r²SCAN puts rutile above anatase, and hcp Co above bcc.", "The gap in r²SCAN is typically 20 to 30% too narrow, by our tests."], "structure": {"cell": {"a": 8.136, "b": 16.367, "c": 5.321}, "sites": [["P", "16b", 0.0801, 0.0753, 0], ["O", "8a", 0, 0, 0.1431], ["O", "16b", 0.071, 0.3636, 0.4747], ["O", "16b", 0.0843, 0.3062, 0.0188]], "relaxed_in": "r²SCAN", "starting_structure": "a measured one from the Crystallography Open Database"}, "values": {"refractive_index_at_long_wavelengths": 1.57, "electronic_permittivity": 2.47, "refractive_index_at_589_nm": 1.58, "refractive_index_at_589_nm_by_polarisation": {"along a": 1.57, "along b": 1.56, "along c": 1.61}, "birefringence_at_long_wavelengths": 0.046, "birefringence_at_589_nm": 0.048, "abbe_number": 84, "onset_of_direct_absorption_at_1_per_μm_eV": 8.0, "onset_above_band_gap_eV": 0.38, "onset_of_direct_absorption_at_10_per_μm_eV": 9.49, "direct_absorption_at_589_nm_per_μm": 0, "efficiency_of_an_ideal_solar_cell_0.5_μm_thick_by_direct_absorption_percent": 0.0}, "measured": ["Measured: refractive index 1.578 (orthorhombic, at 589 nm, middle principal value, metastable phase).", "Measured: refractive index 1.545 (orthorhombic, at 589 nm, least principal value, metastable phase).", "Measured: refractive index 1.578 (O-form, orthorhombic, at 589 nm, middle principal value).", "Measured: refractive index 1.589 (orthorhombic, at 589 nm, greatest principal value, metastable phase).", "Measured: refractive index 1.589 (O-form, orthorhombic, at 589 nm, greatest principal value).", "Measured: size of the birefringence 0.044 (orthorhombic (metastable))."], "ground_state": {"method": "r²SCAN", "program": "dft", "energy_above_hull_meV_per_atom": 7, "magnetic_order": "none"}, "notes_on_the_results": {"notes": ["Every transition is moved up by 1.21 eV, which makes the least direct gap 7.63 eV, as in HSE06. That is also its band gap.", "The transition across r²SCAN's least direct gap, at Γ, is forbidden or nearly so: its Kane energy 2|p|²/m is under 0.01 eV. The first transition at that point whose mean Kane energy is 1 eV or more lies 0.36 eV higher.", "Direct absorption that is under 1 per μm, but can still matter in a thick piece, begins at the least direct gap of 7.63 eV.", "Some polarisation reaches 1 per μm at 7.89 eV, and at 8.25 eV all of them do, a spread of 0.36 eV. By axis, it is first reached at 7.89 eV along a, 7.99 eV along b and 8.25 eV along c.", "Up to 15 eV, the mean ε₂, smoothed, has a peak of 3.3 at 12.3 eV.", "The remaining notes are on the crystal's structure and ground state.", "The crystal lies 7 meV per atom above another structure of this formula, a measured one (COD 2003536) in space group Pnma, whose strongest bonds, judged by their lengths, form layers."]}, "run_times": {"this_property": ["HSE06 single point with band energies (14 atoms, 32 k-points, bands at 1 k-point): 15 s on 16 vCPUs (AMD EPYC).", "r²SCAN single point with independent-particle optics, 2 runs (14 atoms, 96 k-points): 8 s (1 k-point for the optics, 28 empty bands) and 60 s (43 empty bands) on 4 vCPUs (AMD EPYC).", "Together these used 8.5 vCPU-minutes."]}}